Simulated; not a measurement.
{"material": "PtSn on 6H-SiC(0001)", "family": "contacts to silicon carbide", "design": {"semiconductor": "6H-SiC", "face": "(0001)", "contact": "PtSn"}, "name": "PtSn on 6H-SiC(0001)", "semiconductor": "6H-SiC", "semiconductor_face": "(0001)", "contact": "PtSn", "contact_structure": "relaxed from COD 1539840", "contact_space_group": "P6_3/mmc", "spin": "none, so any magnetic order is left out", "terminating_element": null, "segregated_element": null, "method": "Periodic cells of alternating semiconductor and contact, each with two interfaces and its own orientation of the contact, which takes the strain. The learned potential PET-MAD chose each cell's endings and arrangement. Our DFT code then relaxed all but the semiconductor's middle in r²SCAN (PAW, 480 eV). A barrier joins r²SCAN's Fermi level to the bulk's HSE06 band edges through the electrostatic potential in that middle, with spin–orbit coupling in the valence edge. It is the named face's, and the interface energy is the mean of that face's and the opposite one's. The interface energy is against the bulk semiconductor and the strained contact, whose strain energy is the learned potential's, at the chemical potentials given, which are in the middle of any range that is left free, and against the pure element for any added atoms. That with no reservoir has each cell at the potentials that favour it least, of those that the two crystals allow. A relaxation has settled once its forces are under 0.12 eV/Å and the next step promises under 0.03 eV, or once they are under 0.35 eV/Å and two steps have gained under 0.03 eV.", "check_against_measurements": {"summary": "This method failed its comparison with measurements on such contacts. Against 8 published barriers of cleanly laid or reacted contacts on bare 6H-SiC, it was 0.39 eV off (root mean square), and 0.18 eV too high on average. Seven more, on oxygen-covered 3C-SiC, were 0.71 eV too low. Over all 15, the difference between two contacts was 0.51 eV off, which is worse than the 0.41 eV of predicting none, and had the right sign in only 12 of 23 pairs that differ by 0.2 eV or more. Most compounds, and interface energies, are unchecked. The calculated gaps are 0.11 to 0.14 eV under the measured ones in Hara's thesis (Kyoto University). So these values are this method's, and aren't known to be a real contact's.", "properties": {}}, "notes": ["on this polar face the barrier is rough, as the potential's slope in the semiconductor's middle is followed in a straight line to the face", "every interface is clean and at 0 K; the search lets the outer 3 to 4 Å of each crystal mix, which for a reactive metal can take up most or all of the contact, as that may be only 11 Å thick", "the search is short and can miss the lowest arrangement, and the barriers have no image lowering or band bending", "the k-mesh is shifted to leave out the zone's centre, so states at a band's very edge aren't sampled; a negative barrier means that the Fermi level lies in the band, and its size is rough", "VASP supplied the band edges' small steps from the k-mesh to the true extrema, and the spin–orbit shift", "the search could add or remove outer atoms, so the element that meets the contact needn't be the one that usually ends this face"], "electron_barrier_eV": 1.51, "hole_barrier_eV": 1.4, "hse06_band_gap_eV": 2.91, "interface_energy_J_per_m2": 1.34, "interface_energy_with_no_reservoir_J_per_m2": 2.21, "values_are": "means over the cells", "cells_without_a_result": 0, "barrier_standard_error_eV": 0.19, "barrier_standard_error_is": "from the 0.27 eV by which such a contact's cells usually scatter", "chemical_potentials_against_the_elements_eV": {"Si": -0.36, "C": -0.36, "Pt": -0.67, "Sn": -0.67}, "cells": [{"contact_face": "(0001)", "contact_strains_percent": [-1.6, -1.6], "area_angstrom2": 57.4, "formula": "C61Pt20Si70Sn16", "electron_barrier_eV": 1.62, "hole_barrier_eV": 1.29, "interface_energy_J_per_m2": 1.29, "rough_electron_barrier_at_the_opposite_face_eV": 1.15, "k_mesh": [4, 4, 1], "largest_force_eV_per_angstrom": 0.074, "relaxation_settled": true, "thickest_mixed_layer_angstrom": 0.0, "contact_atoms": 36, "contact_atoms_over_3.6_angstrom_from_the_semiconductors": 21, "structure_from_the_learned_potential": {"lattice_angstrom": [[-1.538, 7.993, 0.0], [-6.153, -5.329, 0.0], [-2.734, 1.173, 37.298]], "species": ["Pt", "Pt", "Pt", "Pt", "Sn", "Sn", "Sn", "Sn", "Pt", "Pt", "Pt", "Pt", "Si", "Si", "Si", "Si", "Si", "Si", "Si", "C", "C", "C", "C", "C", "C", "C", "Si", "Si", "Si", "Si", "Si", "Si", "Si", "C", "C", "C", "C", "C", "C", "C", "Si", "Si", "Si", "Si", "Si", "Si", "Si", "C", "C", "C", "C", "C", "C", "C", "Si", "Si", "Si", "Si", "Si", "Si", "Si", "C", "C", "C", "C", "C", "C", "C", "Si", "Si", "Si", "Si", "Si", "Si", "Si", "C", "C", "C", "C", "C", "C", "C", "Si", "Si", "Si", "Si", "Si", "Si", "Si", "C", "C", "C", "C", "C", "C", "C", "Si", "Si", "Si", "Si", "Si", "Si", "Si", "C", "C", "C", "C", "C", "C", "C", "Si", "Si", "Si", "Si", "Si", "Si", "Si", "C", "C", "C", "C", "C", "C", "C", "Si", "Si", "Si", "Si", "Si", "Si", "Si", "C", "C", "C", "C", "C", "Si", "Si", "Si", "Si", "Si", "Si", "Si", "Pt", "Pt", "Pt", "Pt", "Sn", "Sn", "Sn", "Sn", "Pt", "Pt", "Pt", "Pt", "Sn", "Sn", "Sn", "Sn", "Pt", "Pt", "Pt", "Pt", "Sn", "Sn", "Sn", "Sn"], "cartesian_positions_angstrom": [[-6.154, 1.775, -16.621], [-2.401, 0.506, -16.541], [-2.992, 4.475, -16.545], [-5.404, -2.33, -16.509], [-4.771, -0.064, -15.31], [-5.252, 3.894, -15.304], [-2.294, 6.821, -15.319], [-1.552, 2.662, -15.114], [-6.158, 1.776, -13.744], [-2.698, 0.079, -13.651], [-3.2, 4.955, -13.65], [-4.877, -2.373, -13.647], [-1.333, 5.73, -12.346], [-4.302, 1.308, -12.347], [-5.137, -4.378, -12.344], [-3.079, -1.777, -12.299], [-1.342, 1.176, -12.134], [-2.923, 3.234, -12.131], [-6.506, -1.757, -12.128], [-1.538, 6.181, -10.469], [-4.586, 0.906, -10.469], [-6.185, 3.568, -10.468], [-3.077, -1.777, -10.44], [-1.543, 0.899, -10.299], [-3.064, 3.55, -10.298], [-6.163, -1.787, -10.295], [-6.155, 1.774, -9.847], [-1.521, -0.902, -9.802], [-4.636, 4.431, -9.802], [-4.614, -0.867, -9.801], [-3.081, 1.771, -9.695], [-1.542, 4.446, -9.693], [-6.149, -3.555, -9.694], [-6.154, 1.776, -7.928], [-1.535, -0.903, -7.899], [-4.631, 4.444, -7.9], [-4.606, -0.878, -7.899], [-1.539, 4.446, -7.831], [-3.083, 1.773, -7.833], [-6.149, -3.557, -7.831], [-4.629, 2.667, -7.246], [-6.145, 0.009, -7.246], [-7.689, 2.651, -7.246], [-3.071, -0.007, -7.237], [-3.087, 5.326, -7.236], [-4.613, -2.656, -7.236], [-1.539, 2.664, -7.209], [-4.614, -2.659, -5.346], [-6.148, 0.004, -5.351], [-3.074, -0.005, -5.346], [-4.623, 2.667, -5.351], [-0.0, -0.008, -5.351], [-1.54, 2.664, -5.33], [-3.084, 5.328, -5.346], [-6.151, -3.556, -4.719], [-1.538, 4.444, -4.72], [-4.614, -0.886, -4.717], [-6.154, 1.776, -4.717], [-1.538, -0.891, -4.717], [-3.081, 1.775, -4.719], [-4.618, 4.441, -4.717], [-6.153, -3.553, -2.831], [-1.538, 4.441, -2.831], [-4.615, -0.888, -2.831], [-6.153, 1.776, -2.831], [-1.538, -0.888, -2.831], [-3.077, 1.776, -2.831], [-4.615, 4.441, -2.831], [-1.538, 0.888, -2.204], [-3.077, 3.553, -2.204], [-6.153, -1.776, -2.204], [-1.538, 6.217, -2.204], [-3.077, -1.776, -2.204], [-4.615, 0.888, -2.204], [-6.153, 3.553, -2.204], [-1.538, 0.888, -0.317], [-3.077, 3.553, -0.317], [-6.153, -1.776, -0.317], [-1.538, 6.217, -0.317], [-3.077, -1.776, -0.317], [-4.615, 0.888, -0.317], [-6.153, 3.553, -0.317], [-4.615, -2.664, 0.314], [-6.153, 0.0, 0.314], [-3.077, 0.0, 0.314], [-4.615, 2.664, 0.314], [0.0, 0.0, 0.314], [-1.538, 2.664, 0.314], [-3.077, 5.329, 0.314], [-4.615, -2.664, 2.206], [-6.153, 0.0, 2.206], [-3.077, 0.0, 2.206], [-4.615, 2.664, 2.206], [0.0, 0.0, 2.206], [-1.538, 2.664, 2.206], [-3.077, 5.329, 2.206], [-1.538, 0.888, 2.831], [-3.077, 3.553, 2.831], [-6.153, -1.776, 2.831], [-1.538, 6.217, 2.831], [-3.077, -1.776, 2.831], [-4.615, 0.888, 2.831], [-6.153, 3.553, 2.831], [-1.536, 0.892, 4.736], [-3.086, 3.555, 4.735], [-6.156, -1.769, 4.715], [-1.542, 6.206, 4.708], [-3.07, -1.786, 4.725], [-4.607, 0.896, 4.702], [-6.155, 3.558, 4.723], [-6.147, -3.537, 5.359], [-1.546, 4.435, 5.357], [-4.608, -0.881, 5.311], [-6.155, 1.77, 5.307], [-1.53, -0.896, 5.349], [-3.081, 1.784, 5.364], [-4.625, 4.435, 5.388], [-6.177, 1.749, 7.159], [-4.597, -0.845, 7.162], [-1.516, -0.897, 7.239], [-1.548, 4.418, 7.262], [-6.131, -3.52, 7.26], [-3.085, 1.788, 7.273], [-4.638, 4.428, 7.333], [-6.147, -0.015, 7.814], [-7.651, 2.684, 7.829], [-3.052, 0.006, 7.834], [-3.081, 5.316, 7.909], [-4.684, 2.595, 7.924], [-1.531, 2.642, 7.916], [-4.607, -2.562, 7.924], [-7.47, 2.664, 9.701], [-2.997, -0.11, 9.706], [-6.011, -0.065, 9.719], [-2.973, 5.328, 9.797], [-1.465, 2.595, 9.808], [-5.757, 1.833, 10.046], [-4.516, -1.24, 10.056], [-1.361, -0.843, 10.358], [-1.414, 4.412, 10.405], [-6.233, -3.731, 10.707], [-2.736, 1.459, 10.739], [-3.963, 4.627, 11.23], [-4.505, 2.468, 11.934], [-4.517, -2.583, 12.015], [-1.32, 0.381, 12.438], [-2.033, 4.29, 12.658], [-5.764, -0.594, 13.592], [-6.576, 3.31, 13.758], [-3.603, 6.118, 13.789], [-2.71, 2.083, 14.028], [-5.079, 1.532, 15.074], [-4.334, -2.404, 15.08], [-1.162, 0.257, 15.214], [-1.983, 4.328, 15.325], [-4.317, 3.826, 16.544], [-7.332, 1.176, 16.626], [-3.527, -0.177, 16.54], [-6.576, -2.811, 16.577], [-5.041, 1.615, 17.946], [-1.965, 4.266, 18.032], [-4.271, -2.364, 17.935], [-1.214, 0.295, 17.942], [-2.779, 2.046, 19.339], [-5.806, -0.602, 19.372], [-3.485, 6.038, 19.33], [-6.574, 3.432, 19.306]]}, "structure_relaxed_in_r2scan": {"lattice_angstrom": [[-1.538, 7.993, 0.0], [-6.153, -5.329, 0.0], [-2.742, 1.172, 37.332]], "species": ["Pt", "Pt", "Pt", "Pt", "Sn", "Sn", "Sn", "Sn", "Pt", "Pt", "Pt", "Pt", "Si", "Si", "Si", "Si", "Si", "Si", "Si", "C", "C", "C", "C", "C", "C", "C", "Si", "Si", "Si", "Si", "Si", "Si", "Si", "C", "C", "C", "C", "C", "C", "C", "Si", "Si", "Si", "Si", "Si", "Si", "Si", "C", "C", "C", "C", "C", "C", "C", "Si", "Si", "Si", "Si", "Si", "Si", "Si", "C", "C", "C", "C", "C", "C", "C", "Si", "Si", "Si", "Si", "Si", "Si", "Si", "C", "C", "C", "C", "C", "C", "C", "Si", "Si", "Si", "Si", "Si", "Si", "Si", "C", "C", "C", "C", "C", "C", "C", "Si", "Si", "Si", "Si", "Si", "Si", "Si", "C", "C", "C", "C", "C", "C", "C", "Si", "Si", "Si", "Si", "Si", "Si", "Si", "C", "C", "C", "C", "C", "C", "C", "Si", "Si", "Si", "Si", "Si", "Si", "Si", "C", "C", "C", "C", "C", "Si", "Si", "Si", "Si", "Si", "Si", "Si", "Pt", "Pt", "Pt", "Pt", "Sn", "Sn", "Sn", "Sn", "Pt", "Pt", "Pt", "Pt", "Sn", "Sn", "Sn", "Sn", "Pt", "Pt", "Pt", "Pt", "Sn", "Sn", "Sn", "Sn"], "cartesian_positions_angstrom": [[-6.146, 1.775, -16.626], [-2.384, 0.518, -16.521], [-2.991, 4.454, -16.573], [-5.43, -2.33, -16.503], [-4.76, -0.054, -15.328], [-5.264, 3.901, -15.32], [-2.273, 6.814, -15.325], [-1.555, 2.678, -15.092], [-6.154, 1.78, -13.716], [-2.678, 0.122, -13.673], [-3.172, 4.914, -13.682], [-4.911, -2.362, -13.666], [-1.337, 5.714, -12.342], [-4.281, 1.314, -12.336], [-5.164, -4.36, -12.345], [-3.07, -1.777, -12.351], [-1.367, 1.183, -12.103], [-2.914, 3.24, -12.112], [-6.501, -1.769, -12.108], [-1.537, 6.174, -10.465], [-4.58, 0.91, -10.461], [-6.194, 3.572, -10.467], [-3.075, -1.777, -10.471], [-1.548, 0.901, -10.274], [-3.062, 3.551, -10.28], [-6.164, -1.792, -10.279], [-6.155, 1.777, -9.853], [-1.527, -0.904, -9.808], [-4.636, 4.437, -9.813], [-4.607, -0.872, -9.81], [-3.083, 1.772, -9.679], [-1.54, 4.446, -9.682], [-6.149, -3.557, -9.681], [-6.154, 1.775, -7.928], [-1.536, -0.906, -7.899], [-4.632, 4.445, -7.902], [-4.602, -0.879, -7.9], [-1.537, 4.448, -7.823], [-3.085, 1.774, -7.821], [-6.148, -3.559, -7.822], [-4.631, 2.67, -7.247], [-6.141, 0.009, -7.247], [-7.69, 2.647, -7.246], [-3.07, -0.01, -7.237], [-3.089, 5.326, -7.237], [-4.611, -2.655, -7.237], [-1.539, 2.664, -7.209], [-4.613, -2.658, -5.345], [-6.145, 0.004, -5.351], [-3.072, -0.005, -5.345], [-4.624, 2.669, -5.351], [-0.0, -0.01, -5.35], [-1.538, 2.664, -5.329], [-3.083, 5.327, -5.345], [-6.151, -3.556, -4.719], [-1.537, 4.444, -4.719], [-4.612, -0.887, -4.716], [-6.154, 1.776, -4.717], [-1.539, -0.892, -4.716], [-3.081, 1.776, -4.719], [-4.619, 4.442, -4.716], [-6.153, -3.553, -2.831], [-1.538, 4.441, -2.831], [-4.615, -0.888, -2.831], [-6.153, 1.776, -2.831], [-1.538, -0.888, -2.831], [-3.077, 1.776, -2.831], [-4.615, 4.441, -2.831], [-1.538, 0.888, -2.204], [-3.077, 3.553, -2.204], [-6.153, -1.776, -2.204], [-1.538, 6.217, -2.204], [-3.077, -1.776, -2.204], [-4.615, 0.888, -2.204], [-6.153, 3.553, -2.204], [-1.538, 0.888, -0.317], [-3.077, 3.553, -0.317], [-6.153, -1.776, -0.317], [-1.538, 6.217, -0.317], [-3.077, -1.776, -0.317], [-4.615, 0.888, -0.317], [-6.153, 3.553, -0.317], [-4.615, -2.664, 0.314], [-6.153, 0.0, 0.314], [-3.077, 0.0, 0.314], [-4.615, 2.664, 0.314], [0.0, 0.0, 0.314], [-1.538, 2.664, 0.314], [-3.077, 5.329, 0.314], [-4.615, -2.664, 2.206], [-6.153, 0.0, 2.206], [-3.077, 0.0, 2.206], [-4.615, 2.664, 2.206], [0.0, 0.0, 2.206], [-1.538, 2.664, 2.206], [-3.077, 5.329, 2.206], [-1.538, 0.888, 2.831], [-3.077, 3.553, 2.831], [-6.153, -1.776, 2.831], [-1.538, 6.217, 2.831], [-3.077, -1.776, 2.831], [-4.615, 0.888, 2.831], [-6.153, 3.553, 2.831], [-1.537, 0.889, 4.73], [-3.086, 3.552, 4.73], [-6.158, -1.773, 4.712], [-1.544, 6.204, 4.703], [-3.072, -1.787, 4.722], [-4.608, 0.895, 4.695], [-6.155, 3.555, 4.72], [-6.147, -3.541, 5.356], [-1.547, 4.432, 5.357], [-4.61, -0.88, 5.307], [-6.158, 1.765, 5.304], [-1.53, -0.896, 5.347], [-3.08, 1.782, 5.36], [-4.624, 4.431, 5.386], [-6.181, 1.742, 7.148], [-4.601, -0.849, 7.15], [-1.518, -0.899, 7.235], [-1.554, 4.416, 7.259], [-6.137, -3.526, 7.251], [-3.082, 1.782, 7.261], [-4.634, 4.424, 7.326], [-6.15, -0.022, 7.808], [-7.648, 2.679, 7.822], [-3.056, 0.004, 7.821], [-3.085, 5.315, 7.914], [-4.686, 2.588, 7.91], [-1.533, 2.636, 7.911], [-4.605, -2.57, 7.906], [-7.444, 2.668, 9.7], [-2.996, -0.121, 9.688], [-6.002, -0.078, 9.712], [-2.962, 5.337, 9.812], [-1.466, 2.593, 9.809], [-5.746, 1.814, 10.045], [-4.51, -1.249, 10.048], [-1.351, -0.831, 10.349], [-1.403, 4.411, 10.419], [-6.236, -3.733, 10.716], [-2.752, 1.442, 10.726], [-3.936, 4.613, 11.258], [-4.5, 2.444, 11.931], [-4.51, -2.595, 12.01], [-1.327, 0.396, 12.423], [-2.018, 4.307, 12.673], [-5.741, -0.578, 13.562], [-6.57, 3.349, 13.805], [-3.609, 6.124, 13.792], [-2.734, 2.105, 14.046], [-5.102, 1.529, 15.09], [-4.325, -2.36, 15.14], [-1.159, 0.273, 15.217], [-1.979, 4.332, 15.366], [-4.313, 3.835, 16.566], [-7.331, 1.191, 16.658], [-3.516, -0.157, 16.56], [-6.57, -2.803, 16.584], [-5.029, 1.623, 17.966], [-1.957, 4.274, 18.068], [-4.269, -2.351, 17.967], [-1.218, 0.296, 17.962], [-2.78, 2.045, 19.363], [-5.816, -0.586, 19.416], [-3.482, 6.045, 19.35], [-6.583, 3.415, 19.324]]}}, {"contact_face": "(10-10)", "contact_strains_percent": [-0.8, -2.7], "area_angstrom2": 65.6, "formula": "C64Pt31Si72Sn24", "electron_barrier_eV": 1.39, "hole_barrier_eV": 1.51, "interface_energy_J_per_m2": 1.38, "rough_electron_barrier_at_the_opposite_face_eV": 1.39, "k_mesh": [6, 2, 1], "largest_force_eV_per_angstrom": 0.117, "relaxation_settled": true, "thickest_mixed_layer_angstrom": 0.1, "contact_atoms": 55, "contact_atoms_over_3.6_angstrom_from_the_semiconductors": 37, "structure_from_the_learned_potential": {"lattice_angstrom": [[0.0, 5.329, 0.0], [-12.307, 0.0, 0.0], [-5.765, 1.291, 38.831]], "species": ["Sn", "Sn", "Sn", "Sn", "Sn", "Sn", "Pt", "Pt", "Pt", "Pt", "Pt", "Pt", "Pt", "Si", "Si", "Si", "Si", "Si", "Si", "Si", "C", "C", "C", "C", "C", "C", "C", "C", "Si", "Si", "Si", "Si", "Si", "Si", "Si", "Si", "C", "C", "C", "C", "C", "C", "C", "C", "Si", "Si", "Si", "Si", "Si", "Si", "Si", "Si", "C", "C", "C", "C", "C", "C", "C", "C", "Si", "Si", "Si", "Si", "Si", "Si", "Si", "Si", "C", "C", "C", "C", "C", "C", "C", "C", "Si", "Si", "Si", "Si", "Si", "Si", "Si", "Si", "C", "C", "C", "C", "C", "C", "C", "C", "Si", "Si", "Si", "Si", "Si", "Si", "Si", "Si", "C", "C", "C", "C", "C", "C", "C", "C", "Si", "Si", "Si", "Si", "Si", "Si", "Si", "Si", "C", "C", "C", "C", "C", "C", "C", "C", "Si", "Si", "Si", "Si", "Si", "Si", "Si", "Si", "C", "C", "C", "C", "C", "C", "C", "C", "Si", "Si", "Si", "Si", "Si", "Si", "Si", "Si", "Si", "Pt", "Pt", "Pt", "Pt", "Pt", "Pt", "Sn", "Sn", "Sn", "Sn", "Sn", "Sn", "Pt", "Pt", "Pt", "Pt", "Pt", "Pt", "Sn", "Sn", "Sn", "Sn", "Sn", "Sn", "Pt", "Pt", "Pt", "Pt", "Pt", "Pt", "Sn", "Sn", "Sn", "Sn", "Sn", "Sn", "Pt", "Pt", "Pt", "Pt", "Pt", "Pt"], "cartesian_positions_angstrom": [[-1.395, 1.885, -13.911], [-9.684, 1.962, -13.845], [-5.485, 1.896, -13.741], [-11.742, 4.688, -12.87], [-3.35, 4.447, -12.813], [-7.446, 4.575, -12.656], [-9.592, 0.466, -11.656], [-1.198, 3.214, -11.488], [-5.471, 3.373, -11.351], [-1.542, 0.619, -11.237], [-4.849, 0.763, -11.113], [-10.601, 2.942, -11.082], [-8.035, 4.332, -9.926], [-3.118, 1.95, -9.92], [-12.011, 1.471, -9.879], [-8.849, 1.948, -9.76], [-6.493, 1.866, -9.748], [-10.55, 4.733, -9.648], [-4.336, 4.397, -9.595], [-1.992, 4.346, -9.619], [-3.081, 1.779, -7.962], [-12.283, 1.758, -7.96], [-6.169, 1.793, -7.874], [-9.212, 1.774, -7.88], [-1.534, 4.43, -7.832], [-10.755, 4.454, -7.81], [-7.704, 4.424, -7.815], [-4.637, 4.444, -7.788], [-10.752, 2.656, -7.279], [-1.519, 2.633, -7.288], [-6.196, 0.002, -7.253], [-4.624, 2.648, -7.245], [-12.297, 5.331, -7.244], [-9.197, 5.333, -7.215], [-3.084, 0.014, -7.222], [-7.696, 2.684, -7.202], [-9.233, 0.009, -5.322], [-10.771, 2.66, -5.366], [-6.16, 5.334, -5.345], [-7.692, 2.661, -5.318], [-3.077, 5.34, -5.34], [-4.612, 2.656, -5.352], [-0.006, 0.003, -5.351], [-1.536, 2.652, -5.376], [-10.768, 4.44, -4.725], [0.003, 1.776, -4.724], [-7.694, 4.444, -4.713], [-9.233, 1.778, -4.713], [-4.622, 4.443, -4.725], [-6.156, 1.772, -4.713], [-1.538, 4.437, -4.728], [-3.074, 1.779, -4.716], [-10.768, 4.441, -2.831], [0.0, 1.776, -2.831], [-7.692, 4.441, -2.831], [-9.23, 1.776, -2.831], [-4.615, 4.441, -2.831], [-6.153, 1.776, -2.831], [-1.538, 4.441, -2.831], [-3.077, 1.776, -2.831], [0.0, 3.553, -2.204], [-1.538, 0.888, -2.204], [-9.23, 3.553, -2.204], [-10.768, 0.888, -2.204], [-6.153, 3.553, -2.204], [-7.692, 0.888, -2.204], [-3.077, 3.553, -2.204], [-4.615, 0.888, -2.204], [0.0, 3.553, -0.317], [-1.538, 0.888, -0.317], [-9.23, 3.553, -0.317], [-10.768, 0.888, -0.317], [-6.153, 3.553, -0.317], [-7.692, 0.888, -0.317], [-3.077, 3.553, -0.317], [-4.615, 0.888, -0.317], [-9.23, 0.0, 0.314], [-10.768, 2.664, 0.314], [-6.153, 5.329, 0.314], [-7.692, 2.664, 0.314], [-3.077, 5.329, 0.314], [-4.615, 2.664, 0.314], [0.0, 0.0, 0.314], [-1.538, 2.664, 0.314], [-9.23, 0.0, 2.206], [-10.768, 2.664, 2.206], [-6.153, 5.329, 2.206], [-7.692, 2.664, 2.206], [-3.077, 5.329, 2.206], [-4.615, 2.664, 2.206], [0.0, 0.0, 2.206], [-1.538, 2.664, 2.206], [0.0, 3.553, 2.831], [-1.538, 0.888, 2.831], [-9.23, 3.553, 2.831], [-10.768, 0.888, 2.831], [-6.153, 3.553, 2.831], [-7.692, 0.888, 2.831], [-3.077, 3.553, 2.831], [-4.615, 0.888, 2.831], [-0.002, 3.55, 4.718], [-1.542, 0.889, 4.723], [-9.23, 3.557, 4.722], [-10.772, 0.891, 4.719], [-6.151, 3.55, 4.719], [-7.687, 0.89, 4.719], [-3.077, 3.558, 4.719], [-4.612, 0.889, 4.723], [-10.776, 4.443, 5.342], [-0.007, 1.774, 5.352], [-7.684, 4.443, 5.343], [-9.23, 1.777, 5.339], [-4.618, 4.439, 5.349], [-6.146, 1.774, 5.352], [-1.535, 4.439, 5.348], [-3.077, 1.788, 5.35], [-9.23, 1.771, 7.224], [-7.673, 4.442, 7.232], [-10.787, 4.442, 7.231], [-1.534, 4.438, 7.239], [-4.618, 4.438, 7.239], [-3.077, 1.801, 7.243], [-6.142, 1.772, 7.248], [-0.011, 1.772, 7.246], [-3.076, 0.015, 7.814], [-9.23, 5.307, 7.827], [-10.778, 2.662, 7.84], [-7.682, 2.662, 7.842], [-6.137, 5.332, 7.898], [-0.016, 5.332, 7.898], [-1.533, 2.671, 7.9], [-4.62, 2.671, 7.902], [-3.077, 0.042, 9.657], [-9.231, 5.266, 9.702], [-10.773, 2.652, 9.721], [-7.688, 2.652, 9.725], [-6.115, 5.328, 9.834], [-0.04, 5.327, 9.833], [-1.522, 2.673, 9.832], [-4.633, 2.674, 9.835], [-9.232, 1.74, 10.247], [-7.671, 4.411, 10.402], [-10.789, 4.41, 10.402], [-4.512, 4.464, 10.442], [-1.642, 4.463, 10.443], [-3.077, 1.772, 10.43], [-12.268, 1.785, 10.497], [-6.192, 1.785, 10.503], [-9.22, 0.835, 12.391], [-3.069, 4.554, 12.471], [-11.382, 1.938, 12.766], [-7.444, 4.598, 12.771], [-11.008, 4.601, 12.768], [-7.059, 1.934, 12.778], [-3.072, 1.846, 12.768], [-1.054, 3.328, 13.861], [-5.081, 3.336, 13.861], [-9.224, 3.116, 14.15], [-3.069, 0.481, 15.086], [-11.283, 0.55, 15.211], [-7.183, 0.543, 15.224], [-1.047, 4.54, 16.392], [-5.096, 4.546, 16.393], [-9.244, 4.521, 16.474], [-1.05, 1.891, 16.316], [-5.098, 1.894, 16.305], [-9.241, 1.846, 16.55], [-11.33, 3.192, 17.674], [-3.072, 3.204, 17.632], [-7.134, 3.196, 17.628], [-1.025, 0.545, 18.767], [-5.107, 0.553, 18.773], [-9.265, 0.505, 18.89], [-3.053, 4.547, 20.052], [-7.175, 4.522, 20.021], [-11.328, 4.518, 20.083], [-3.053, 1.878, 20.019], [-7.172, 1.858, 20.02], [-11.335, 1.855, 20.087], [-1.049, 3.199, 21.374], [-5.113, 3.211, 21.219], [-9.238, 3.168, 21.263], [-3.028, 0.576, 22.458], [-7.206, 0.518, 22.414], [-11.315, 0.516, 22.495], [-5.126, 4.55, 23.616], [-9.242, 4.49, 23.638], [-1.044, 4.534, 23.795], [-5.149, 1.893, 23.577], [-9.236, 1.842, 23.695], [-1.005, 1.88, 23.812]]}, "structure_relaxed_in_r2scan": {"lattice_angstrom": [[0.0, 5.329, 0.0], [-12.307, 0.0, 0.0], [-5.792, 1.304, 38.828]], "species": ["Sn", "Sn", "Sn", "Sn", "Sn", "Sn", "Pt", "Pt", "Pt", "Pt", "Pt", "Pt", "Pt", "Si", "Si", "Si", "Si", "Si", "Si", "Si", "C", "C", "C", "C", "C", "C", "C", "C", "Si", "Si", "Si", "Si", "Si", "Si", "Si", "Si", "C", "C", "C", "C", "C", "C", "C", "C", "Si", "Si", "Si", "Si", "Si", "Si", "Si", "Si", "C", "C", "C", "C", "C", "C", "C", "C", "Si", "Si", "Si", "Si", "Si", "Si", "Si", "Si", "C", "C", "C", "C", "C", "C", "C", "C", "Si", "Si", "Si", "Si", "Si", "Si", "Si", "Si", "C", "C", "C", "C", "C", "C", "C", "C", "Si", "Si", "Si", "Si", "Si", "Si", "Si", "Si", "C", "C", "C", "C", "C", "C", "C", "C", "Si", "Si", "Si", "Si", "Si", "Si", "Si", "Si", "C", "C", "C", "C", "C", "C", "C", "C", "Si", "Si", "Si", "Si", "Si", "Si", "Si", "Si", "C", "C", "C", "C", "C", "C", "C", "C", "Si", "Si", "Si", "Si", "Si", "Si", "Si", "Si", "Si", "Pt", "Pt", "Pt", "Pt", "Pt", "Pt", "Sn", "Sn", "Sn", "Sn", "Sn", "Sn", "Pt", "Pt", "Pt", "Pt", "Pt", "Pt", "Sn", "Sn", "Sn", "Sn", "Sn", "Sn", "Pt", "Pt", "Pt", "Pt", "Pt", "Pt", "Sn", "Sn", "Sn", "Sn", "Sn", "Sn", "Pt", "Pt", "Pt", "Pt", "Pt", "Pt"], "cartesian_positions_angstrom": [[-1.372, 1.87, -13.885], [-9.669, 1.972, -13.795], [-5.469, 1.895, -13.737], [-11.726, 4.657, -12.871], [-3.33, 4.463, -12.803], [-7.418, 4.595, -12.653], [-9.553, 0.441, -11.616], [-1.219, 3.17, -11.436], [-5.431, 3.366, -11.345], [-1.441, 0.578, -11.268], [-4.958, 0.747, -11.13], [-10.586, 2.929, -11.082], [-8.028, 4.243, -9.912], [-3.099, 1.884, -9.982], [-11.991, 1.472, -9.862], [-8.855, 1.916, -9.743], [-6.492, 1.942, -9.724], [-10.55, 4.706, -9.635], [-4.332, 4.449, -9.592], [-2.003, 4.379, -9.623], [-3.081, 1.788, -7.99], [-12.279, 1.764, -7.96], [-6.172, 1.799, -7.869], [-9.204, 1.766, -7.869], [-1.543, 4.441, -7.84], [-10.755, 4.449, -7.809], [-7.711, 4.423, -7.806], [-4.637, 4.457, -7.793], [-10.749, 2.652, -7.272], [-1.522, 2.643, -7.3], [-6.195, 0.007, -7.256], [-4.623, 2.66, -7.254], [-12.299, 5.334, -7.25], [-9.205, 5.331, -7.204], [-3.084, 0.024, -7.222], [-7.695, 2.683, -7.186], [-9.236, 0.008, -5.317], [-10.77, 2.66, -5.362], [-6.161, 5.336, -5.346], [-7.694, 2.661, -5.31], [-3.076, 5.344, -5.34], [-4.61, 2.66, -5.355], [-0.005, 0.004, -5.355], [-1.536, 2.656, -5.384], [-10.772, 4.439, -4.724], [0.001, 1.776, -4.726], [-7.694, 4.446, -4.711], [-9.234, 1.777, -4.708], [-4.623, 4.446, -4.727], [-6.154, 1.773, -4.713], [-1.535, 4.439, -4.73], [-3.073, 1.784, -4.718], [-10.768, 4.441, -2.831], [0.0, 1.776, -2.831], [-7.692, 4.441, -2.831], [-9.23, 1.776, -2.831], [-4.615, 4.441, -2.831], [-6.153, 1.776, -2.831], [-1.538, 4.441, -2.831], [-3.077, 1.776, -2.831], [0.0, 3.553, -2.204], [-1.538, 0.888, -2.204], [-9.23, 3.553, -2.204], [-10.768, 0.888, -2.204], [-6.153, 3.553, -2.204], [-7.692, 0.888, -2.204], [-3.077, 3.553, -2.204], [-4.615, 0.888, -2.204], [0.0, 3.553, -0.317], [-1.538, 0.888, -0.317], [-9.23, 3.553, -0.317], [-10.768, 0.888, -0.317], [-6.153, 3.553, -0.317], [-7.692, 0.888, -0.317], [-3.077, 3.553, -0.317], [-4.615, 0.888, -0.317], [-9.23, 0.0, 0.314], [-10.768, 2.664, 0.314], [-6.153, 5.329, 0.314], [-7.692, 2.664, 0.314], [-3.077, 5.329, 0.314], [-4.615, 2.664, 0.314], [0.0, 0.0, 0.314], [-1.538, 2.664, 0.314], [-9.23, 0.0, 2.206], [-10.768, 2.664, 2.206], [-6.153, 5.329, 2.206], [-7.692, 2.664, 2.206], [-3.077, 5.329, 2.206], [-4.615, 2.664, 2.206], [0.0, 0.0, 2.206], [-1.538, 2.664, 2.206], [0.0, 3.553, 2.831], [-1.538, 0.888, 2.831], [-9.23, 3.553, 2.831], [-10.768, 0.888, 2.831], [-6.153, 3.553, 2.831], [-7.692, 0.888, 2.831], [-3.077, 3.553, 2.831], [-4.615, 0.888, 2.831], [-0.001, 3.547, 4.718], [-1.541, 0.886, 4.724], [-9.23, 3.556, 4.723], [-10.772, 0.889, 4.717], [-6.152, 3.547, 4.718], [-7.688, 0.888, 4.718], [-3.077, 3.554, 4.718], [-4.612, 0.886, 4.725], [-10.776, 4.443, 5.345], [-0.005, 1.771, 5.354], [-7.684, 4.442, 5.346], [-9.23, 1.775, 5.338], [-4.618, 4.435, 5.35], [-6.149, 1.771, 5.354], [-1.535, 4.435, 5.35], [-3.076, 1.785, 5.354], [-9.23, 1.771, 7.219], [-7.677, 4.442, 7.235], [-10.782, 4.443, 7.234], [-1.534, 4.432, 7.24], [-4.619, 4.432, 7.239], [-3.077, 1.791, 7.247], [-6.147, 1.769, 7.25], [-0.006, 1.769, 7.248], [-3.077, 0.004, 7.82], [-9.23, 5.312, 7.84], [-10.772, 2.662, 7.844], [-7.688, 2.661, 7.847], [-6.136, 5.327, 7.9], [-0.017, 5.327, 7.899], [-1.531, 2.663, 7.905], [-4.622, 2.664, 7.906], [-3.076, 0.04, 9.666], [-9.23, 5.282, 9.72], [-10.768, 2.656, 9.726], [-7.693, 2.655, 9.729], [-6.114, 5.322, 9.836], [-0.039, 5.323, 9.834], [-1.524, 2.664, 9.834], [-4.629, 2.665, 9.836], [-9.231, 1.752, 10.28], [-7.674, 4.411, 10.404], [-10.786, 4.413, 10.401], [-4.518, 4.454, 10.427], [-1.632, 4.454, 10.432], [-3.075, 1.765, 10.437], [-12.273, 1.779, 10.482], [-6.187, 1.78, 10.488], [-9.214, 0.818, 12.416], [-3.07, 4.573, 12.447], [-11.384, 1.925, 12.732], [-7.429, 4.586, 12.77], [-11.006, 4.584, 12.771], [-7.037, 1.918, 12.753], [-3.09, 1.86, 12.785], [-1.059, 3.329, 13.807], [-5.085, 3.362, 13.826], [-9.212, 3.098, 14.13], [-3.068, 0.494, 15.066], [-11.288, 0.558, 15.194], [-7.169, 0.555, 15.209], [-1.05, 4.548, 16.364], [-5.089, 4.558, 16.386], [-9.235, 4.534, 16.436], [-1.046, 1.904, 16.311], [-5.084, 1.912, 16.3], [-9.246, 1.861, 16.562], [-11.331, 3.216, 17.654], [-3.068, 3.192, 17.621], [-7.13, 3.204, 17.604], [-1.021, 0.554, 18.745], [-5.107, 0.57, 18.757], [-9.271, 0.484, 18.875], [-3.054, 4.546, 20.016], [-7.165, 4.529, 20.012], [-11.341, 4.526, 20.086], [-3.046, 1.874, 20.019], [-7.178, 1.863, 19.99], [-11.323, 1.864, 20.054], [-1.053, 3.209, 21.376], [-5.113, 3.21, 21.216], [-9.24, 3.18, 21.262], [-3.033, 0.575, 22.452], [-7.208, 0.534, 22.411], [-11.324, 0.534, 22.494], [-5.128, 4.545, 23.611], [-9.235, 4.501, 23.641], [-1.064, 4.544, 23.807], [-5.145, 1.89, 23.579], [-9.236, 1.85, 23.691], [-1.026, 1.894, 23.797]]}}], "notes_on_the_results": {"notes": ["the search could add or remove atoms at the chemical potentials given, as if from a reservoir, and the interface energy includes what that gained; had the two crystals been their only source, with pure elements left over, the same cells would give 2.21 J/m², or less if those elements reacted in turn"]}, "run_times": ["structure search with the learned potential PET-MAD, 2 runs (167 to 191 atoms): 678 to 1,122 s each on 16 vCPUs (AMD EPYC).", "r²SCAN relaxation in our DFT code, 2 runs (167 to 191 atoms): 212 to 404 s each on 16 vCPUs (AMD EPYC, Intel Xeon).", "r²SCAN single point in our DFT code (167 atoms): 600 s on 16 vCPUs (Intel Xeon).", "r²SCAN single point in our DFT code (191 atoms): 158 s on 16 vCPUs (AMD EPYC)."]}